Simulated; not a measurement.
{"formula": "BaMn2P2", "space_group": "I4/mmm", "property": "infrared spectrum", "method": {"name": "PBEsol+U (U = 3.9 eV on Mn), from the harmonic vibrations at Γ and the Born charges", "program": "dft", "known_error": "In our tests of r²SCAN on 200 measured infrared and Raman lines of 41 crystals, half of the frequencies were within 1.6% and nine in ten within 7%, soft ones worst, but no intensity was compared with a measurement; none of those tests was in PBEsol+U."}, "notes": ["By symmetry, the optical modes are A1g + B1g + 2Eg, seen in Raman spectra alone; and 2A2u + 2Eu, seen in infrared spectra alone.", "The lines are at their harmonic, transverse frequencies. Stability away from Γ wasn't calculated. Intensities are areas, averaged over directions and for a mole of the formula as it's written. A relative one has the largest as 100, and is null where symmetry forbids the line. Brackets give the direction of the field that is absorbed. Only the main shares of the kinetic energy are given. A line with no motion named may still stretch bonds.", "The remaining notes are on the crystal's structure and ground state.", "r²SCAN can choose the wrong magnetic order, or give one to a crystal that really has none."], "caution": "The crystal's structure or ground state is in some doubt; see the notes after the results.", "values": {"infrared_active_lines": 4, "strongest_line_cm-1": 263, "its_intensity_km_per_mol": 1368, "total_intensity_km_per_mol": 2037, "highest_polar_longitudinal_frequency_cm-1": 313, "lines": [{"frequency_cm-1": 68, "symmetry": "Eu (⊥ c)", "relative_intensity": 15, "raman_active": false, "kinetic_energy": "Ba 55%, Mn 31%"}, {"frequency_cm-1": 106, "symmetry": "A2u (∥ c)", "relative_intensity": 16, "raman_active": false, "kinetic_energy": "Ba 55%, Mn 24%, P 21%"}, {"frequency_cm-1": 156, "symmetry": "B1g", "relative_intensity": null, "raman_active": true, "kinetic_energy": "Mn 100%"}, {"frequency_cm-1": 170, "symmetry": "Eg", "relative_intensity": null, "raman_active": true, "kinetic_energy": "Mn 56%, P 44%"}, {"frequency_cm-1": 263, "symmetry": "Eu (⊥ c)", "relative_intensity": 100, "raman_active": false, "kinetic_energy": "P 66%, Mn 34%", "motion": "stretches Mn–P"}, {"frequency_cm-1": 273, "symmetry": "Eg", "relative_intensity": null, "raman_active": true, "kinetic_energy": "P 56%, Mn 44%", "motion": "stretches Mn–P"}, {"frequency_cm-1": 273, "symmetry": "A1g", "relative_intensity": null, "raman_active": true, "kinetic_energy": "P 100%", "motion": "stretches Mn–P"}, {"frequency_cm-1": 291, "symmetry": "A2u (∥ c)", "relative_intensity": 18, "raman_active": false, "kinetic_energy": "P 59%, Mn 41%", "motion": "stretches Mn–P"}]}, "structure": {"cell": {"a": 4.036, "c": 13.072}, "sites": [["Ba", "2a", 0, 0, 0], ["Mn", "4d", 0, 0.5, 0.25], ["P", "4e", 0, 0, 0.3545]], "relaxed_in": "r²SCAN", "starting_structure": "a calculated one from the Materials Project"}, "ground_state": {"method": "r²SCAN", "program": "dft", "energy_above_hull_meV_per_atom": 0, "magnetic_order": "antiferromagnetic"}, "notes_on_the_results": {"notes": ["Perturbation theory here doesn't take r²SCAN with spin, so the crystal was relaxed again in PBEsol+U, with a U of 3.9 eV on Mn. These results are for that crystal, and the structure that is given is the one from which it began. The new cell is 2.4% larger, and its gap on the k-mesh is 0.57 eV.", "The Born charges, as means over directions and each element's atoms, are 3.36 for Ba, 1.21 for Mn and −2.89 for P.", "The remaining notes are on the crystal's structure and ground state.", "Without a U, the gap in r²SCAN of a compound with moments on an open d shell can be several times too narrow."]}, "run_times": {"this_property": ["PBEsol+U single point, 3 runs (5 atoms, spin-polarised): from 4 s (100 k-points) to 29 s (512 k-points) on 4 vCPUs, summing to 56 s.", "PBEsol+U relaxation (5 atoms, 200 k-points, spin-polarised, 6 steps): 23 s on 4 vCPUs (AMD EPYC).", "PBEsol+U single point with band energies, 2 runs (5 atoms, 400 k-points, spin-polarised): 12 s (bands at 9 k-points) and 36 s (bands at 112 k-points) on 4 vCPUs.", "PBEsol+U DFPT Γ-point phonons, permittivity and Born charges with their ground state (5 atoms, 400 k-points, 800-point k-mesh for the field's response in a reduced basis, spin-polarised): 4.4 min on 16 vCPUs (AMD EPYC).", "Together these used 78 vCPU-minutes."]}}